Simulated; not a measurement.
{"formula": "SrEu(CN2)I2", "space_group": "Cm", "property": "electric field gradients and quadrupole couplings", "method": {"name": "r²SCAN", "program": "dft", "known_error": "In our tests on 74 crystals, none a known magnet or with a U, 83 quadrupole couplings lay typically 10% from the measured ones, but small ones can be far off, and in four salts with nearly degenerate d orbitals Fe's Mössbauer splittings were mostly 1.6 to 3 times too large."}, "notes": ["The gradients are for atoms at rest. Vzz is the tensor's principal value of largest size. A coupling is the size of eQVzz/h, for the isotope's tabulated quadrupole moment Q (Stone, IAEA, INDC(NDS)-0833, 2021). A site's number counts its element's sites in the structure's order.", "Spin–orbit coupling is left out, which can move the gradients at and beside Eu and I. In our tests it moved some heavy elements' by next to nothing, and Bi's in Bi₂Se₃ by over half.", "We haven't compared a gradient at Eu with measurement, so the known error doesn't cover it.", "The gradients are those of the magnetic state, whose order, uneven filling of the orbitals or slight distortion can give a site a gradient or an asymmetry that the structure's symmetry forbids. Where it makes a site's atoms differ, the largest is given. An NQR line leaves out the hyperfine field of that order, which would split it.", "The remaining notes are on the crystal's structure and ground state.", "r²SCAN can make the volume of a compound of divalent Eu 5% too small.", "r²SCAN puts europium's filled 4f states too high, so the real gap may be much wider than r²SCAN's.", "With spin–orbit coupling a gap in r²SCAN is usually too narrow, so it needn't be nearer the real one than the gap without.", "r²SCAN can choose the wrong magnetic order, or give one to a crystal that really has none."], "caution": "Some of these results are doubtful; see the notes after them.", "values": {"sites": {"Sr": {"Vzz_1e21_V_per_m2": 3.09, "asymmetry": 0.9, "isotope": "87Sr", "quadrupole_coupling_size_MHz": 22.8, "highest_NQR_line_MHz": 3.53}, "Eu": {"Vzz_1e21_V_per_m2": 7.84, "asymmetry": 0.72, "isotope": "151Eu", "quadrupole_coupling_size_MHz": 171, "highest_NQR_line_MHz": 47.4}, "C": {"Vzz_1e21_V_per_m2": -4.17, "asymmetry": 0.05}, "N1": {"Vzz_1e21_V_per_m2": 1.36, "asymmetry": 0.27, "isotope": "14N", "quadrupole_coupling_size_MHz": 0.674, "highest_NQR_line_MHz": 0.551}, "N2": {"Vzz_1e21_V_per_m2": 1.33, "asymmetry": 0.35, "isotope": "14N", "quadrupole_coupling_size_MHz": 0.657, "highest_NQR_line_MHz": 0.55}, "I1": {"Vzz_1e21_V_per_m2": 6.64, "asymmetry": 0.13, "Vzz_axis": "along a", "isotope": "127I", "quadrupole_coupling_size_MHz": 110, "highest_NQR_line_MHz": 33.0}, "I2": {"Vzz_1e21_V_per_m2": 6.89, "asymmetry": 0.36, "Vzz_axis": "along a", "isotope": "127I", "quadrupole_coupling_size_MHz": 115, "highest_NQR_line_MHz": 33.6}}}, "structure": {"cell": {"a": 9.66, "b": 4.337, "c": 9.756, "beta": 95.38}, "sites": [["Sr", "2a", 0, 0, 0], ["Eu", "2a", 0.3721, 0, 0.6687], ["C", "2a", 0.6855, 0, 0.8323], ["N", "2a", 0.5667, 0, 0.8683], ["N", "2a", 0.8044, 0, 0.7966], ["I", "2a", 0.0566, 0, 0.5108], ["I", "2a", 0.3159, 0, 0.1628]], "relaxed_in": "r²SCAN", "starting_structure": "a calculated one from the Open Quantum Materials Database"}, "ground_state": {"method": "r²SCAN", "program": "dft", "energy_above_hull_meV_per_atom": 1, "magnetic_order": "ferromagnetic", "kind_of_order_is_decided_in_this_method": false}, "notes_on_the_results": {"notes": ["By Löwdin's projections, I1's p orbital along the axis of Vzz holds 1.76 electrons, and the two across it 1.80 each on average; I2's p orbital along the axis of Vzz holds 1.77 electrons, and the two across it 1.81 each on average. These counts move charge from anions to cations, so they compare only between sites with like neighbours, and to about 0.03 electron. In our tests an imbalance of under 0.2 electron followed the gradient poorly.", "Where the asymmetry is near 1, Vzz's sign and axis say little.", "The remaining notes are on the crystal's structure and ground state.", "The crystal's relaxation moved far from the starting structure.", "The magnetic order is undecided, since the lowest states are too close to rank with confidence.", "The gap depends on the order: in r²SCAN and on the same k-points, another state, with opposed spins and no net moment, has a gap that is 0.07 eV wider."]}, "run_times": {"this_property": ["r²SCAN single point with electric field gradients (7 atoms, 192 k-points, spin-polarised): 2.6 min on 4 vCPUs (Intel Xeon).", "r²SCAN single point (7 atoms, 192 k-points, spin-polarised): 2.3 min on 4 vCPUs (Intel Xeon).", "Together these used 20 vCPU-minutes."]}}